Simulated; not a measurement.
{"formula": "Ni2Si", "space_group": "Pnma", "property": "the elastic constants, and the bulk, shear and Young's moduli", "method": {"name": "small strains, starting from the crystal as relaxed in r²SCAN+D4", "program": "our DFT code", "run_in": "r²SCAN+D4", "as_run": ["Our DFT code strained the relaxed crystal, in r²SCAN+D4."], "in_general": "The cell is strained slightly along each independent direction, its atoms are relaxed, and the elastic constants are read from the stresses, in the ground state's own method and magnetic order. The moduli are Hill's means for a dense polycrystal at 0 K. They say how a perfect crystal gives at first, and nothing of when it yields or breaks. Our DFT code, VASP or ABINIT gives the forces and stresses, and our own scripts fit the constants to them. Outside our DFT code they also relax the atoms, and they correct VASP's stress for its cutoff."}, "notes": ["Our DFT code strained the relaxed crystal, in r²SCAN+D4."], "values": {"bulk_modulus_in_GPa": 223, "shear_modulus_in_GPa": 75, "Young's_modulus_in_GPa": 203}, "structure": {"cell": {"a": 4.908, "b": 3.689, "c": 6.988}, "sites": [["Ni", "4c", 0.0424, 0.25, 0.2067], ["Ni", "4c", 0.1711, 0.25, 0.5601], ["Si", "4c", 0.2088, 0.25, 0.8861]], "relaxed_in": "r²SCAN+D4", "starting_structure": "a measured one from the Crystallography Open Database"}, "notes_on_the_results": {"notes": ["Elastic constants in GPa (atoms relaxed under strains of about 2%, x along a and y in the plane of a and b): C₁₁ = 268, C₁₂ = 166, C₁₃ = 160, C₂₂ = 389, C₂₃ = 180, C₃₃ = 374, C₄₄ = 66.5, C₅₅ = 61.1, C₆₆ = 82.3.", "A polycrystal, by Hill's mean: bulk modulus 223 GPa, shear modulus 75.4 GPa, Young's modulus 203 GPa, Poisson's ratio 0.35.", "A scan of these strained cells with the program dftd4 found no sharp step in D4."]}, "run_times": {"this_calculation": ["Our DFT code, r²SCAN+D4 relaxation in a fixed cell for the elastic constants, 7 runs (12 atoms, 2,520 k-points): from 82 s (3 steps) to 5.0 min (5 steps) on 16 vCPUs, summing to 27 min.", "dftd4, D4 dispersion coefficients under strain (12 atoms): 1 s on 4 vCPUs (AMD EPYC).", "Together these used 7.3 vCPU-hours."]}}